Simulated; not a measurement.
{"formula": "KIO4", "space_group": "I4_1/a", "property": "orbital make-up of the electronic states", "method": {"name": "r²SCAN, with Löwdin's projections of the states", "program": "our DFT code", "known_error": "In our tests on 61 crystals, our DFT code and VASP agreed within 0.05 eV on a centre and 1 point on a share nine times in ten, but another choice of orbitals often changes a share by 10 to 60% of itself, and typically moves a centre by 0.1 eV, or by 0.3 for an early metal's d and 0.7 for a metal's p."}, "notes": ["Our DFT code projects the states on free atoms' orbitals, made orthogonal by Löwdin's method, and our own script averages over energy, so counts and shares are approximate.", "A shell's centre is the mean energy of the middle 80% of its filled states, over all its element's atoms, and its marks are the means around their 10% and 90% points. Its count includes its share of the bonds, so a formally empty shell has one too.", "What a shell has below the lowest energy that is counted, as in the 2s bands of N, O and F, is left out, so its count can be short.", "Energies are from the valence-band top, and states are counted down to −12 eV, or −17 for K 3p. A shell may have gaps between its marks, so its centre is a mean and needn't be a level. Weight in a distant band can pull a mark far out, and the centre too.", "The shares of the highest filled and the lowest empty state are means over any states that are degenerate with them. Those within 0.3 eV can differ, since a flatter band nearby can outweigh that state.", "These states are calculated without spin–orbit coupling, which would split I 5p.", "The remaining notes are on the crystal's structure and ground state.", "The gap in r²SCAN is typically 20 to 30% too narrow, by our tests."], "caution": "Some of these results are doubtful; see the notes after them.", "structure": {"origin_choice": 2, "cell": {"a": 5.746, "c": 12.481}, "sites": [["K", "4a", 0, 0.25, 0.125], ["I", "4b", 0, 0.25, 0.625], ["O", "16f", 0.1334, 0.0314, 0.7046]], "relaxed_in": "r²SCAN", "starting_structure": "a calculated one from the Materials Project"}, "values": {"filled_shells": {"K 3p": {"electrons_per_atom": 6.0, "centre_eV": -9.92, "lower_mark_eV": -10.1, "upper_mark_eV": -9.7}, "I 5p": {"electrons_per_atom": 1.6, "centre_eV": -4.49, "lower_mark_eV": -4.8, "upper_mark_eV": -3.5}, "O 2p": {"electrons_per_atom": 4.9, "centre_eV": -1.41, "lower_mark_eV": -4.8, "upper_mark_eV": -0.1}}, "shares_within_0.3_eV_of_the_valence_band_top_percent": {"O 2p": 98, "the rest": 2}, "shares_within_0.3_eV_of_the_conduction_band_bottom_percent": {"O 2p": 46, "the rest": 54}, "shares_of_the_highest_filled_state_percent": {"O 2p": 98, "the rest": 2}, "shares_of_the_lowest_empty_state_percent": {"O 2p": 43, "the rest": 57}}, "ground_state": {"method": "r²SCAN", "program": "our DFT code", "energy_above_hull_meV_per_atom": 78, "magnetic_order": "none"}, "notes_on_the_results": {"notes": ["The highest energy at which K 3p holds most of the states is −9.81 eV, and the next band begins 0.70 eV above that.", "The rest of the states lies in shells that aren't named, such as most elements' outer s, or in no orbital, as between the atoms. At the conduction-band bottom it is so large that the named shells are a poor description. Most metals' empty p shells aren't projected on, so their neighbours' counts and shares take in part of that weight."]}, "run_times": {"this_property": ["Our DFT code, r²SCAN single point with density of states (12 atoms, 5×5×5 k-mesh, 11×11×11 k-mesh for the density of states): 16 s on 16 vCPUs (AMD EPYC)."]}}